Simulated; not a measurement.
{"formula": "BaAl2", "space_group": "Imma", "property": "Bader charges", "method": {"name": "r²SCAN, with Bader's analysis of the density", "program": "our DFT code", "known_error": "In our tests on over 100 crystals, our DFT code's and VASP's mean charges of an element differed by 0.01 e in the median, and by about 0.3 e at most, in perchlorates, where our DFT code's match a calculation with all the electrons."}, "notes": ["A Bader charge is not an oxidation state: in a salt it's usually smaller, and in an alloy it also counts how the atoms share the space.", "Our own script averages the atoms' charges, and gives any maximum of the density on a bond between two like atoms of a non-metal or metalloid to those atoms.", "Electrons between the atoms, as in an electride, count as an atom's unless the density has a maximum there."], "structure": {"cell": {"a": 4.961, "b": 8.424, "c": 7.815}, "sites": [["Ba", "4e", 0, 0.25, 0.0658], ["Al", "8h", 0, 0.0792, 0.6583]], "relaxed_in": "r²SCAN", "starting_structure": "a calculated one from the Alexandria database"}, "values": {"mean_charges_e": {"Ba": 1.07, "Al": -0.53}, "mean_basin_volumes_Å3": {"Ba": 28.0, "Al": 26.8}}, "ground_state": {"method": "r²SCAN", "program": "our DFT code", "energy_above_hull_meV_per_atom": 8, "magnetic_order": "none"}, "run_times": {"this_property": ["Our DFT code, r²SCAN single point with Bader charges (6 atoms, 576 k-points): 14 s on 4 vCPUs (AMD EPYC)."]}}